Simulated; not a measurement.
{"formula": "Na2PdIrF8", "space_group": "P-1", "property": "effective masses", "method": {"name": "r²SCAN without spin–orbit coupling or phonons, as the bare bands' conductivity masses, averaged over each edge's carriers at 300 K", "program": "The DFT code and BoltzTraP2 26.3.1"}, "notes": ["A carrier's mass is the harmonic mean over directions.", "The distance to the next band is the least at one k-point, among the states within 0.1 eV of the edge.", "A density-of-states mass is that of one band with both spins which would hold as many carriers.", "Spin–orbit coupling on its heavy atoms can change the masses markedly.", "The moments are held in their order, which a real crystal may have lost at 300 K. Another order, even of nearly the same energy, can halve or double a heavy mass.", "Values are capped at 50 mₑ. A heavier mass is only rough, and the interpolation's noise can make it far too light.", "Coordinates of k are in the reciprocal axes of the conventional cell.", "The remaining notes are on the crystal's structure and ground state.", "The magnetic orders were compared without spin–orbit coupling, which is strong on Ir, and can change which is lowest.", "r²SCAN can choose the wrong magnetic order, or give one to a crystal that really has none."], "caution": "Some of these results are doubtful; see the notes after them.", "values": {"electron_mass_mₑ": "over 50", "electron_masses_by_direction_mₑ": {"at 10° from the normal to the ac plane": 49, "at 12° from a": "over 50", "at 3° from c": "over 50"}, "electron_density_of_states_mass_mₑ": 19, "effective_density_of_conduction_states_at_300_K_per_cm3": 2e+21, "conduction_bottom_at": "zone-boundary point k = (0, 0.5, 0)", "distance_to_the_next_conduction_band_of_its_spin_eV": 1.01, "distance_to_the_conduction_bottom_of_the_other_spin_eV": 0.98, "hole_mass_mₑ": 23, "hole_masses_by_direction_mₑ": {"at 21° from b": 17, "at 23° from [1−10]": 22, "at 8° from the normal to the ab plane": 37}, "hole_density_of_states_mass_mₑ": 14, "effective_density_of_valence_states_at_300_K_per_cm3": 1.4e+21, "valence_top_at": "zone-boundary point k = (0.5, 0, 0)", "distance_to_the_next_valence_band_of_its_spin_eV": 0.02, "distance_to_the_valence_top_of_the_other_spin_eV": 0.01}, "structure": {"cell": {"a": 4.899, "b": 4.912, "c": 6.998, "alpha": 87.27, "beta": 85.86, "gamma": 86.47}, "sites": [["Na", "2i", 0.4825, 0.4729, 0.7564], ["Pd", "1a", 0, 0, 0], ["Ir", "1b", 0, 0, 0.5], ["F", "2i", 0.1585, 0.1317, 0.7313], ["F", "2i", 0.2561, 0.1646, 0.3178], ["F", "2i", 0.2454, 0.6786, 0.5088], ["F", "2i", 0.2745, 0.6965, 0.0026]], "relaxed_in": "r²SCAN", "starting_structure": "a calculated one from the Alexandria database"}, "ground_state": {"method": "r²SCAN", "program": "dft", "energy_above_hull_meV_per_atom": 36, "magnetic_order": "ferromagnetic", "kind_of_order_is_decided_in_this_method": false}, "notes_on_the_results": {"notes": ["Electrons, whose edge lies at the zone-boundary point k = (0, 0.5, 0): 48.7 mₑ at 10° from the normal to the ac plane, 160 at 12° from a and 790 at 3° from c, with a harmonic mean of 110. Their density-of-states mass, that of one band with both spins which would hold as many carriers as all their valleys do, is 18.7 mₑ. At the edge's own wavevector, the next band of its spin lies 1.25 eV higher. Among the states within 0.1 eV of the edge, that vertical distance falls to about 1.01 eV. The other spin's edge lies about 0.98 eV higher.", "The valence band comes within 0.02 eV of its top at the zone-boundary point k = (0, 0.5, 0) too.", "The gap of these bands, 0.52 eV, is well under HSE06's, 2.25, so their edges may be other states than the real ones, or have other shapes.", "The remaining notes are on the crystal's structure and ground state.", "The magnetic order is undecided, since the lowest states are too close to rank with confidence.", "Without a U, the gap in r²SCAN of a compound with moments on an open d shell can be several times too narrow."], "on_the_method": {"known_error": "We have no test on magnets or on bands as narrow as its electrons' and holes', whose masses depend strongly on the functional, and whose real carriers often hop as small polarons."}}, "run_times": {"this_property": ["r²SCAN single point with band energies, 4 runs (12 atoms, 240 k-points, spin-polarised): from 9 s (bands at 63 k-points) to 45 s (bands at 320 k-points) on 16 vCPUs, summing to 1.8 min.", "BoltzTraP2, band interpolation and Boltzmann transport (12 atoms, 8 bands, 203 irreducible k-points): 7 s on 4 vCPUs (AMD EPYC).", "Together these used 30 vCPU-minutes."]}}